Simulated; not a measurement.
{"material": "amorphous Al₄₀Hf₃₆Ta₂₄ oxide", "nominal_atomic_percent": {"Al": 13.7, "Hf": 12.33, "O": 65.75, "Ta": 8.22}, "how_its_cells_were_made": "The learned potential PET-MAD-S 1.6 cooled 6 melts of about 100 atoms (starting temperature 4100 to 4500 K) at 90 to 99 K/ps, with its pressure corrected to DFT's, to 45% of their starting temperature, and then to 300 K in a few ps. VASP, in r²SCAN+rVV10 without spin, then relaxed each glass's atoms and volume at 0 K. Springs kept the hot anions from pairing. So fast a quench leaves more disorder than a real glass has, and the composition may really crystallise or unmix.", "cell": "Number 6 of 6. One cell's values scatter about the glass's.", "atoms_in_the_cell": {"Al": 14, "Hf": 12, "O": 65, "Ta": 8}, "structure": {"method": "A learned potential's quench, last relaxed in r²SCAN+rVV10 by our DFT code.", "cubic_cell_side_angstrom": 10.674, "positions_angstrom": {"Al": [[4.15, 8.59, 4.23], [4.58, 9.01, 9.34], [0.06, 2.23, 3.99], [5.21, 4.35, 3.07], [5.49, 1.26, 2.3], [7.79, 4.56, 10.22], [3.78, 9.49, 1.16], [9.93, 2.61, 0.85], [7.39, 1.57, 0.07], [8.59, 10.59, 5.18], [1.51, 7.87, 5.48], [6.67, 0.33, 7.81], [9.95, 4.67, 5.58], [4.64, 0.95, 9.47]], "Hf": [[5.91, 5.83, 5.64], [10.42, 5.04, 8.83], [8.79, 7.13, 3.82], [0.54, 10.47, 0.5], [9.05, 2.28, 7.72], [4.46, 3.71, 0.1], [5.59, 6.2, 8.99], [2.71, 6.2, 7.9], [8.53, 9.96, 1.96], [0.2, 9.44, 7.59], [4.25, 3.07, 7.27], [1.45, 1.63, 8.77]], "O": [[9.56, 9.27, 0.08], [6.94, 6.22, 7.45], [8.19, 9.48, 3.86], [2.02, 4.44, 3.33], [1.46, 1.2, 4.06], [1.35, 6.05, 9.26], [6.72, 9.43, 6.91], [3.46, 2.45, 9.3], [9.59, 7.71, 2.06], [2.19, 6.16, 5.67], [1.37, 9.82, 5.86], [9.4, 8.14, 8.49], [2.66, 1.1, 7.26], [10.58, 4.17, 0.23], [7.01, 7.98, 9.08], [4.2, 7.67, 8.29], [4.64, 8.4, 2.56], [4.97, 2.96, 2.08], [0.05, 7.78, 4.41], [2.4, 8.23, 3.94], [4.7, 5.25, 7.22], [9.24, 9.35, 6.31], [0.22, 3.12, 8.34], [6.12, 4.29, 9.65], [8.57, 3.92, 8.76], [7.29, 8.55, 1.08], [3.86, 5.34, 9.57], [0.59, 3.51, 5.2], [1.03, 10.23, 9.24], [6.05, 3.33, 6.27], [5.82, 10.22, 9.18], [9.18, 1.4, 4.32], [0.88, 1.71, 0.07], [7.71, 1.05, 6.39], [10.2, 5.65, 6.97], [9.5, 5.36, 4.06], [8.16, 3.13, 0.58], [4.94, 5.46, 1.69], [1.2, 6.51, 1.75], [2.46, 4.17, 7.19], [9.09, 6.0, 10.11], [6.9, 6.26, 0.16], [6.77, 4.27, 3.99], [10.65, 3.05, 2.43], [6.89, 6.77, 3.08], [6.24, 1.49, 3.95], [3.55, 10.29, 10.08], [4.33, 4.85, 4.51], [8.76, 3.43, 6.02], [3.43, 2.57, 5.42], [4.17, 0.25, 2.02], [4.72, 8.12, 0.18], [7.86, 1.18, 9.01], [4.01, 10.2, 4.93], [9.37, 0.91, 0.87], [5.61, 1.91, 10.58], [5.25, 1.41, 7.79], [7.01, 0.61, 1.56], [2.59, 3.95, 0.81], [1.47, 7.87, 7.28], [10.49, 0.84, 7.5], [4.93, 7.43, 5.26], [10.64, 9.94, 2.45], [2.0, 9.12, 1.3], [7.72, 7.13, 5.51]], "Ta": [[7.21, 2.67, 4.98], [7.86, 8.04, 7.2], [2.59, 0.59, 5.41], [0.84, 8.18, 2.63], [8.44, 7.76, 10.33], [1.15, 4.62, 1.64], [2.47, 4.35, 5.13], [5.82, 7.17, 1.63]]}}, "density": {"method": "The volume that VASP's r²SCAN+rVV10 gave after the learned potential's quench.", "known_error": "It was 4% from the measured density (root mean square) in 45 oxide glasses and dense films.", "g_per_cm3": 6.84}, "thermal_conductivity": {"method": "Calculated by the harmonic theory of Allen and Feldman, in r²SCAN+rVV10 without spin, by our plane-wave PAW DFT code. That relaxed the cell's atoms again at its volume, to 0.003 eV/Å, and found its force constants by perturbation theory, at 500 eV and Γ. They were interpolated to 4×4×4 wavevectors, with the long-ranged forces of the Born charges. A mode's diffusivity sums its couplings to the others by the heat flux, and we gave that sum's delta function a Gaussian's standard deviation of 1.3 meV, which is four spacings of the lower half of the modes. The modes have Bose–Einstein statistics, and the structure is frozen at every temperature. Anharmonicity, the long free paths of sound waves, any electrons' heat and a film's interfaces are left out.", "known_error": "It usually reads low, and it failed its check on films. For about 55 bulk oxide glasses at room temperature, it gave a median 0.8 of the measured value, and 0.65 to 1.1 for eight in ten. About a quarter of those were measured as diffusivities, which we multiplied by our own heat capacities. For 19 oxide and nitride films the median was 0.8 too, but that range was 0.5 to 1.6, and it predicted the changes between one laboratory's films no better than assuming none. In–Zn and In–Ga–Zn oxides read 0.45 to 0.75, and no oxide of Hf or Zr could be checked. Other temperatures are nearly unchecked, and the cold values can be much lower still, as Si₃N₄'s was at 100 K.", "at_300_k_w_per_m_k": 0.787, "along_x_y_and_z_at_300_k_w_per_m_k": [0.762, 0.84, 0.758], "by_temperature_w_per_m_k": {"100 K": 0.353, "150 K": 0.506, "200 K": 0.626, "250 K": 0.718, "300 K": 0.787, "400 K": 0.877, "500 K": 0.93, "600 K": 0.962}}, "dielectric_response": {"method": "Perturbation theory in r²SCAN+rVV10 by our DFT code, on a shifted 2×2×2 mesh, with the ions' part from the harmonic modes at Γ. One soft mode can dominate that part in a cell.", "known_error": "These weren't themselves checked against measurements. In 356 oxide cells both constants were a median 2% above those of a method in VASP, whose static constant erred by about 25% against measured oxides. That one was 1.6 to 1.8 times too high for five of nine films with much La or Zr, and only 0.4 to 0.6 of the four highest measured constants, those of Nb₂O₅, SrTa₂O₆, LaLuO₃ and a bismuth borate.", "electronic_dielectric_constant": 3.74, "static_dielectric_constant": 13.9, "mean_born_charges_e": {"Al": 3.02, "Hf": 4.78, "O": -2.21, "Ta": 5.51}}, "run_times": ["r²SCAN+rVV10 relaxation, perturbation theory with a field and Allen–Feldman sums in our DFT code (99 atoms): 601 s on 16 vCPUs (AMD EPYC)."]}